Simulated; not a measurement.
{"layers_of": "O", "formula": "O", "series": "Only the coverage changes.", "face": "CoSi₂(110)", "about": "Part of a network of reactions for the thermal atomic layer deposition of CoSi2 on itself. The slab was cut from the crystal at rev-vdW-DF2's lattice (a = 5.349 Å), and is 7.6 Å thick, with its lowest 60% of atoms held and Co and Si outermost. In rev-vdW-DF2 its surface energy is 16% above that of the lowest face that was tried, (111), at chemical potentials midway between those of the film's equilibria with its two neighbouring solids. In rev-vdW-DF2's tests of this slab with Cl, CO and an adatom, a finer k-mesh than the energies' moved an energy of adsorption by up to 0.03 eV (1.8%), a wider cell (where the site was the same) by 0.02 eV (1.3%), and more held layers by 0.03 eV (1.8%), where the percentages are of those energies' mean size.", "method": "Plane-wave PAW DFT in our DFT code. rev-vdW-DF2 made the structures and vibrations, from starts that learned potentials proposed, and r²SCAN+rVV10, optB88-vdW and RPBE are single points on those structures. optB88-vdW is close kin to rev-vdW-DF2, so their agreement shows little. RPBE has no dispersion, so it binds large fragments too weakly, to the slab and to each other. A star marks what is adsorbed. Energies are electronic, with no zero-point energy unless they say so. PET-MAD ran with D3 dispersion. The slab is Co30Si60, with its lowest 54 atoms held, in a cell of 1.21 nm² by 22.5 Å, with a dipole correction. Its k-mesh is 2×2 shifted for structures and 3×3 shifted for energies, which are extrapolated from a Gaussian smearing of 0.2 eV. Each energy had a search for lower electronic states. rev-vdW-DF2's also tested for a magnet, and the other methods have spin only where it found one. Each layer is the lowest that was found with every copy whole and touching the slab, and with no atom of the slab over about 1.8 Å from its site. It has to repeat with the cell, so an order that doesn't fit is missed. Copies may not come within bonding distance, of about 1.25 single bonds, except by metal, Si or B atoms, or as bare P. Nothing here tests a layer against breaking up, or against a compound of the film.", "known_errors": ["Against 9 binding energies of H, O and small molecules on Ru, Rh and Ir, derived from measurements, the mean absolute error was 0.33 eV (29% of the mean size) in rev-vdW-DF2, 0.49 (43%) in r²SCAN+rVV10, 0.33 (29%) in optB88-vdW and 0.29 (25%) in RPBE. In rev-vdW-DF2, all of them were too strong. RPBE's error is mostly that of NH₃ and two alkanes, which it binds too weakly or not at all. In rev-vdW-DF2, 7 differences between them of over 0.2 eV (0.61 on average) were 25% off, and 100% had the right sign. So rev-vdW-DF2 missed our pass mark (0.2 eV and 25%, with differences under 50% off and 85% right in sign). Trends between faces are barely tested. No measured case had a halogen, a precursor or a large ligand, or was on Mo or a compound.", "Against the 7 densest layers seen in vacuum on Ru and Rh, the mean absolute error was 0.10 of a layer (17% of the mean size) in rev-vdW-DF2, 0.14 (23%) in r²SCAN+rVV10, 0.10 (17%) in optB88-vdW and 0.08 (14%) in RPBE. Ours end where one more molecule binds by under 30 kT, partly at assumed temperatures, and Cl's and Br's were 56% and 31% too dense in rev-vdW-DF2, though slow sticking may limit the measured ones. Against 2 measured falls of binding with coverage on Ru, the mean absolute error was 0.18 eV (41% of the mean size) in rev-vdW-DF2, 0.15 (34%) in r²SCAN+rVV10, 0.18 (40%) in optB88-vdW and 0.07 (16%) in RPBE. So rev-vdW-DF2 met our pass mark (20% in the layers, and 0.2 eV and 50% in the falls). No measured case was of a large ligand, or on Mo or a compound.", "For 42 random fragments and faces, a search twice as long from another seed differed by 0.010 eV a copy on average over 216 counts (4% of their mean change with coverage), and 0.24 at worst, where no atom of the slab had moved by over 0.8 Å. Where one had, it was 0.037 eV a copy on average over 69 counts (11% of their mean change with coverage), and 0.23 at worst.", "In 54 random cases with no spin in the narrower cells, VASP's r²SCAN+rVV10 gave the changes in a copy's mean energy with coverage within 0.011 eV of this program's on average (2.4% of their mean size), and 0.05 eV at worst."], "search": "At each count the learned potential PET-MAD began 64 to 128 relaxations, of ordered and random arrangements and of changes to the lowest. Another learned potential also ranked the lowest, with short anneals. DFT relaxed up to 4 of each count, and a lower one may exist.", "reaction": "½ O2(g) → O*", "how_to_read": "A further copy's energy is the mean for those added since the row before. Structures have z from the clean slab's highest atom. Only the last listed copy vibrates, with everything else still, and it needn't be a typical one.", "clean_face_in_rev-vdW-DF2": {"sides_Å": [[11.35, 0.0], [-3.78, 10.7]], "repeats_of_its_smallest_cell": 6, "work_function_eV": 5.09, "highest_atoms_Å": "Co 0.63 6.24 -1.92; Co 5.67 8.02 -1.92; Co 1.89 2.67 -1.93; Co 6.94 4.46 -1.93; Co -0.63 9.81 -1.93; Co 8.20 0.89 -1.92; Si 1.27 8.47 -1.87; Si 6.31 10.26 -1.87; Si 2.53 4.91 -1.87; Si 7.57 6.69 -1.87; Si 3.79 1.34 -1.87; Si 8.84 3.12 -1.87; Si -1.27 7.58 -1.87; Si 3.77 9.36 -1.87; Si -0.01 4.01 -1.87; Si 5.03 5.79 -1.87; Si 1.25 0.44 -1.87; Si 6.29 2.23 -1.87; Co -2.52 7.13 0.00; Co 2.52 8.92 0.00; Co -1.26 3.57 0.00; Co 3.78 5.35 0.00; Co 0.00 0.00 0.00; Co 5.04 1.78 0.00; Si -0.63 5.80 -0.04; Si 4.41 7.58 -0.04; Si 0.64 2.23 -0.03; Si 5.68 4.01 -0.04; Si -1.88 9.37 -0.03; Si 6.94 0.45 -0.04; Si 1.89 6.68 -0.04; Si 6.93 8.47 -0.04; Si 3.15 3.12 -0.03; Si 8.19 4.90 -0.03; Si 0.62 10.25 -0.03; Si 9.45 1.33 -0.04"}, "layers": [{"copies": 1, "per_nm²": 0.8, "each_further_copy_eV": {"rev-vdW-DF2": -3.74, "r²SCAN+rVV10": -3.86, "optB88-vdW": -3.82, "RPBE": -3.33, "range": "0.53 eV, 14% of their mean size (0.12 eV without RPBE)", "signs": "agree"}, "in_rev-vdW-DF2": {"copies_by_their_bonds": {"O to 2 Si": 1}, "bonds_to_the_slab_Å": {"O–Si": "1.70"}, "mean_bader_charge_e": -1.59, "work_function_eV": 5.2, "largest_move_of_a_slab_atom_Å": 0.05, "the_last_copy's_wavenumbers_cm-1": "202 557 563", "structure_Å": "O 6.93 4.46 1.06"}}, {"copies": 3, "per_nm²": 2.5, "each_further_copy_eV": {"rev-vdW-DF2": -3.7, "r²SCAN+rVV10": -3.82, "optB88-vdW": -3.79, "RPBE": -3.3, "range": "0.52 eV, 14% of their mean size (0.12 eV without RPBE)", "signs": "agree"}, "mean_of_all_copies_eV": {"rev-vdW-DF2": -3.71, "r²SCAN+rVV10": -3.84, "optB88-vdW": -3.8, "RPBE": -3.31}, "in_rev-vdW-DF2": {"copies_by_their_bonds": {"O to 2 Si": 3}, "bonds_to_the_slab_Å": {"O–Si": "1.69 to 1.70"}, "to_the_nearest_other_copy_Å": "3.65 to 5.39", "mean_bader_charge_e": -1.59, "work_function_eV": 5.4, "largest_move_of_a_slab_atom_Å": 0.11, "the_last_copy's_wavenumbers_cm-1": "203 558 573", "structure_Å": "O 6.92 4.53 1.06; O 5.70 7.97 1.06; O 1.87 2.64 1.09"}}, {"copies": 6, "per_nm²": 4.9, "each_further_copy_eV": {"rev-vdW-DF2": -3.68, "r²SCAN+rVV10": -3.89, "optB88-vdW": -3.77, "RPBE": -3.28, "range": "0.61 eV, 17% of their mean size (0.21 eV without RPBE)", "signs": "agree"}, "mean_of_all_copies_eV": {"rev-vdW-DF2": -3.7, "r²SCAN+rVV10": -3.86, "optB88-vdW": -3.79, "RPBE": -3.29}, "in_rev-vdW-DF2": {"copies_by_their_bonds": {"O to 2 Si": 5, "O to 1 Co and 2 Si": 1}, "bonds_to_the_slab_Å": {"O–Co": "1.95", "O–Si": "1.67 to 1.74"}, "to_the_nearest_other_copy_Å": "2.75 to 3.86", "mean_bader_charge_e": -1.59, "work_function_eV": 5.53, "largest_move_of_a_slab_atom_Å": 0.73, "the_last_copy_is_bonded": "O to 2 Si", "the_last_copy's_wavenumbers_cm-1": "202 545 555", "structure_Å": "O 7.83 0.46 1.30; O 6.88 4.15 1.15; O 9.18 5.60 0.68; O 0.53 5.71 1.21; O 2.10 2.81 1.12; O -0.71 9.78 1.03"}}, {"copies": 9, "per_nm²": 7.4, "mean_of_all_copies_eV": {"rev-vdW-DF2": -3.62, "r²SCAN+rVV10": -3.81, "optB88-vdW": -3.71, "RPBE": -3.19}, "in_rev-vdW-DF2": {"copies_by_their_bonds": {"O to 2 Si": 6, "O to 1 Co and 2 Si": 3}, "bonds_to_the_slab_Å": {"O–Co": "1.93 to 1.98", "O–Si": "1.67 to 1.75"}, "to_the_nearest_other_copy_Å": "2.67 to 3.24", "mean_bader_charge_e": -1.59, "work_function_eV": 5.64, "largest_move_of_a_slab_atom_Å": 0.95, "the_last_copy_is_bonded": "O to 2 Si", "the_last_copy's_wavenumbers_cm-1": "207 565 597", "structure_Å": "O 4.17 4.27 0.61; O 9.11 5.52 0.71; O 6.90 3.90 1.18; O -0.89 9.46 1.16; O 1.46 10.82 0.99; O 0.29 5.55 1.57; O 2.09 2.55 1.15; O 7.96 0.15 1.44; O 5.75 8.04 1.05"}}, {"copies": 12, "per_nm²": 9.9, "mean_of_all_copies_eV": {"rev-vdW-DF2": -3.64, "r²SCAN+rVV10": -3.83, "optB88-vdW": -3.75, "RPBE": -3.19}, "in_rev-vdW-DF2": {"copies_by_their_bonds": {"O to 2 Si": 8, "O to 1 Co and 2 Si": 3, "O to 1 Co and 1 Si": 1}, "bonds_to_the_slab_Å": {"O–Co": "1.89 to 2.03", "O–Si": "1.61 to 1.74"}, "to_the_nearest_other_copy_Å": "2.52 to 3.18", "mean_bader_charge_e": -1.57, "work_function_eV": 5.84, "largest_move_of_a_slab_atom_Å": 1.33, "the_last_copy_is_bonded": "O to 2 Si", "the_last_copy's_wavenumbers_cm-1": "219 550 578", "structure_Å": "O -0.19 1.66 0.49; O 4.53 3.73 0.66; O -1.59 5.22 2.10; O 6.31 1.95 0.82; O 0.71 3.95 1.32; O 3.62 10.15 1.21; O -0.96 9.25 1.16; O 7.10 4.45 1.49; O 0.66 6.51 1.11; O 8.78 1.85 1.28; O 2.45 2.03 1.26; O 5.73 7.85 0.99"}}, {"copies": 15, "per_nm²": 12.4, "mean_of_all_copies_eV": {"rev-vdW-DF2": -3.47, "r²SCAN+rVV10": -3.65, "optB88-vdW": -3.58, "RPBE": -3.0}, "in_rev-vdW-DF2": {"copies_by_their_bonds": {"O to 1 Co and 2 Si": 8, "O to 2 Si": 7}, "bonds_to_the_slab_Å": {"O–Co": "1.97 to 2.17", "O–Si": "1.64 to 1.77"}, "to_the_nearest_other_copy_Å": "2.55 to 2.67", "copies_under_a_slab_atom": 1, "mean_bader_charge_e": -1.58, "work_function_eV": 5.75, "largest_move_of_a_slab_atom_Å": 1.17, "the_last_copy_is_bonded": "O to 1 Co and 2 Si", "the_last_copy's_wavenumbers_cm-1": "252 469 793", "structure_Å": "O 1.20 0.56 1.28; O 2.55 2.81 1.38; O 9.02 2.92 0.94; O 0.93 5.61 1.43; O 9.50 5.48 0.87; O 8.26 0.37 1.23; O 4.25 4.55 0.27; O -0.44 9.83 1.73; O 6.87 4.42 1.23; O 3.46 6.82 2.12; O 8.63 8.54 1.13; O 1.45 8.20 1.14; O 5.64 0.10 0.84; O 5.89 8.13 1.47; O 7.09 7.66 -0.73"}}, {"copies": 18, "per_nm²": 14.8, "mean_of_all_copies_eV": {"rev-vdW-DF2": -3.42, "r²SCAN+rVV10": -3.66, "optB88-vdW": -3.53, "RPBE": -2.93}, "in_rev-vdW-DF2": {"copies_by_their_bonds": {"O to 2 Si": 10, "O to 1 Co and 2 Si": 5, "O to 2 Co and 1 Si": 2, "O to 1 Co and 1 Si": 1}, "bonds_to_the_slab_Å": {"O–Co": "1.86 to 2.21", "O–Si": "1.58 to 1.76"}, "to_the_nearest_other_copy_Å": "2.56 to 2.69", "copies_under_a_slab_atom": 2, "mean_bader_charge_e": -1.55, "work_function_eV": 5.85, "moment_of_the_cell_μB": 0.73, "largest_move_of_a_slab_atom_Å": 1.46, "the_last_copy_is_bonded": "O to 2 Si", "the_last_copy's_wavenumbers_cm-1": "290 524 829", "structure_Å": "O 2.04 0.69 1.56; O 8.39 8.82 1.70; O -2.24 10.02 -0.60; O 1.68 10.65 0.52; O 0.56 5.92 1.40; O 9.36 5.81 0.54; O 6.85 8.23 -0.26; O 2.97 7.03 2.43; O 2.32 3.34 1.59; O 7.61 1.01 1.43; O 6.31 10.39 1.28; O -0.11 2.16 1.20; O 4.74 3.37 0.54; O 5.74 7.86 2.09; O 6.82 5.12 1.20; O 8.76 3.34 1.00; O 3.73 9.07 1.01; O -0.41 9.12 1.17"}}, {"copies": 21, "per_nm²": 17.3, "mean_of_all_copies_eV": {"rev-vdW-DF2": -3.39, "r²SCAN+rVV10": -3.65, "optB88-vdW": -3.51, "RPBE": -2.9}, "in_rev-vdW-DF2": {"copies_by_their_bonds": {"O to 2 Si": 10, "O to 1 Co and 2 Si": 9, "O to 2 Co and 1 Si": 1, "O to 1 Co and 1 Si": 1}, "bonds_to_the_slab_Å": {"O–Co": "1.83 to 2.13", "O–Si": "1.61 to 1.83"}, "to_the_nearest_other_copy_Å": "2.45 to 2.63", "copies_under_a_slab_atom": 5, "mean_bader_charge_e": -1.56, "work_function_eV": 5.88, "moment_of_the_cell_μB": 0.16, "largest_move_of_a_slab_atom_Å": 1.6, "the_last_copy_is_bonded": "O to 1 Co and 1 Si", "the_last_copy's_wavenumbers_cm-1": "249 442 702", "structure_Å": "O 2.90 7.24 2.47; O 5.62 8.11 2.25; O 0.48 5.98 1.42; O 6.65 8.40 -0.12; O -0.75 2.26 2.58; O 1.85 10.95 0.69; O 1.27 8.38 0.77; O 8.86 3.33 1.12; O 1.38 1.05 1.93; O 7.88 1.10 1.74; O 9.33 5.78 0.45; O 8.22 9.13 1.83; O -0.61 10.02 1.31; O 6.24 10.69 1.33; O -2.74 10.63 -0.37; O 6.92 5.34 1.14; O 4.83 3.43 1.11; O 1.91 3.49 1.64; O 3.83 9.23 0.84; O 3.08 2.44 -0.45; O -1.86 8.14 -0.55"}}, {"copies": 22, "per_nm²": 18.1, "mean_of_all_copies_eV": {"rev-vdW-DF2": -3.24, "r²SCAN+rVV10": -3.48, "optB88-vdW": -3.36, "RPBE": -2.74}, "in_rev-vdW-DF2": {"copies_by_their_bonds": {"O to 2 Si": 9, "O to 1 Co and 2 Si": 9, "O to 1 Co and 1 Si": 3, "O to 2 Co and 1 Si": 1}, "bonds_to_the_slab_Å": {"O–Co": "1.81 to 2.18", "O–Si": "1.60 to 1.84"}, "to_the_nearest_other_copy_Å": "2.35 to 2.72", "copies_under_a_slab_atom": 4, "mean_bader_charge_e": -1.53, "work_function_eV": 5.86, "moment_of_the_cell_μB": 1.24, "largest_move_of_a_slab_atom_Å": 1.62, "the_last_copy_is_bonded": "O to 1 Co and 2 Si", "the_last_copy's_wavenumbers_cm-1": "296 494 691", "structure_Å": "O 2.90 7.10 2.43; O 5.59 7.86 2.25; O 0.41 5.80 1.47; O 6.70 8.42 -0.10; O -0.50 2.98 1.79; O 1.66 10.68 0.44; O 1.17 8.12 0.80; O 8.23 3.45 1.22; O 1.11 0.74 2.17; O 7.33 1.21 1.23; O -1.96 5.68 0.40; O -3.12 8.86 1.87; O -0.61 9.85 1.50; O 6.11 10.43 1.64; O -2.39 10.51 -0.29; O 6.92 5.68 0.97; O 4.86 3.70 0.81; O 2.36 2.89 1.61; O 3.73 9.20 1.03; O 3.77 1.97 -0.35; O -1.75 8.06 -0.55; O 2.76 5.18 0.81"}}, {"copies": 24, "per_nm²": 19.8, "mean_of_all_copies_eV": {"rev-vdW-DF2": -3.21, "r²SCAN+rVV10": -3.43, "optB88-vdW": -3.33, "RPBE": -2.69}, "in_rev-vdW-DF2": {"copies_by_their_bonds": {"O to 1 Co and 2 Si": 10, "O to 2 Si": 10, "O to 2 Co and 2 Si": 1, "O to 2 Co and 1 Si": 1, "O to 1 Co and 1 Si": 1, "O to 1 Co": 1}, "bonds_to_the_slab_Å": {"O–Co": "1.60 to 2.15", "O–Si": "1.58 to 1.94"}, "to_the_nearest_other_copy_Å": "2.46 to 2.66", "copies_under_a_slab_atom": 6, "mean_bader_charge_e": -1.52, "work_function_eV": 5.98, "moment_of_the_cell_μB": 1.46, "largest_move_of_a_slab_atom_Å": 1.77, "the_last_copy_is_bonded": "O to 1 Co", "the_last_copy's_wavenumbers_cm-1": "114 223 798", "structure_Å": "O 4.03 3.76 1.27; O 8.83 3.58 1.05; O 5.69 8.28 1.85; O 6.75 9.00 -0.54; O 8.24 9.04 1.54; O 2.36 5.66 1.09; O 7.79 1.32 1.52; O 2.98 7.72 2.43; O -0.63 6.72 -0.70; O 3.41 1.93 -0.45; O 3.73 9.52 0.73; O 1.66 3.31 2.31; O 0.20 7.13 1.82; O 6.26 10.90 1.13; O -0.81 2.25 2.40; O 5.49 0.39 0.46; O -0.40 9.70 1.21; O -2.16 10.29 -0.56; O 1.45 0.80 1.87; O 8.88 6.19 0.91; O 5.79 3.23 -0.63; O -0.15 4.76 1.00; O 6.51 4.95 1.18; O 5.00 1.73 2.70"}}], "denser_layers": "With 25 copies PET-MAD's relaxations left no such layer: two copies came within bonding distance (22 starts); one of the slab's atoms left its site (10 starts). DFT didn't try that count. So the last row is where the search ended, and a real layer may saturate before or after it.", "unevenness": "In rev-vdW-DF2 these counts lie above patches of a thinner and a denser layer: 9 (0.39 eV a cell), 15 (0.81 eV a cell), 18 (0.45 eV a cell), 22 (1.77 eV a cell). Either the copies gather into islands, or the denser layer rebuilds the face, or the cell or the search missed a lower arrangement.", "lower_structures": ["In rev-vdW-DF2, with 21 in the cell, a start in which one of the slab's atoms left its site ended 2.33 eV a cell lower, so that layer is at best metastable.", "In rev-vdW-DF2, with 22 in the cell, a start in which one of the slab's atoms left its site ended 3.62 eV a cell lower, so that layer is at best metastable.", "In rev-vdW-DF2, with 24 in the cell, a start in which one of the slab's atoms left its site ended 0.86 eV a cell lower, so that layer is at best metastable."], "whether_the_methods_agree_on_further_copies": {"margin_eV": 0.05, "on_each_member's_sign": {"agree": 3, "disagree": 0}, "on_each_pair's_order": {"agree": 0, "disagree": 0, "too_close_to_tell": 3}}, "doubts": ["Some of these results are doubtful; see the notes after them."], "notes_on_the_results": {"doubts": ["The layer of 22 had the program's warning on its electronic state: cancelled moments.", "The layer of 24 had the program's warning on its electronic state: changed order.", "With 9, 12, 15, 18, 21, 22, 24 in the cell, atoms of the slab move by up to 1.8 Å, which the listed structures don't show. So those energies include a lifting of atoms or a rebuilding of the face, which wasn't searched for itself. They can lie several eV a cell above the lowest, so no further copy's energy is listed between such a row and the next."]}, "run_times": ["a search for a fragment's layers with the learned potential PET-MAD (119 atoms): 7,267 s on 16 vCPUs (Intel Xeon).", "anneals by molecular dynamics, and relaxations with a learned potential, and not DFT, 10 runs (91 to 114 atoms): 72 to 198 s each on one shared H100.", "relaxations with a learned potential, and not DFT, 10 runs (91 to 114 atoms): 1 to 7 s each on one shared H100.", "rev-vdW-DF2 relaxation of a slab in our DFT code, 39 runs (90 to 114 atoms): 25 to 1,837 s each on 16 vCPUs (AMD EPYC, Intel Xeon).", "rev-vdW-DF2 single point on a slab in our DFT code, with a search for lower electronic states, 12 runs (90 to 114 atoms): 28 to 1,358 s each on 16 vCPUs (AMD EPYC, Intel Xeon).", "r²SCAN+rVV10 single point on a slab in our DFT code, with a search for lower electronic states, 7 runs (90 to 105 atoms): 136 to 409 s each on 16 vCPUs (AMD EPYC, Intel Xeon).", "optB88-vdW single point on a slab in our DFT code, with a search for lower electronic states, 7 runs (90 to 105 atoms): 30 to 196 s each on 16 vCPUs (AMD EPYC, Intel Xeon).", "RPBE single point on a slab in our DFT code, with a search for lower electronic states, 7 runs (90 to 105 atoms): 30 to 69 s each on 16 vCPUs (AMD EPYC, Intel Xeon).", "rev-vdW-DF2 force constants of an adsorbate by finite differences in our DFT code, 10 runs (91 to 114 atoms): 82 to 350 s each on 16 vCPUs (AMD EPYC, Intel Xeon).", "r²SCAN+rVV10 single point on a slab in our DFT code, with a search for lower electronic states, 4 runs (108 to 114 atoms): 973 to 3,259 s each on 32 vCPUs (AMD EPYC, Intel Xeon).", "optB88-vdW single point on a slab in our DFT code, with a search for lower electronic states, 4 runs (108 to 114 atoms): 174 to 1,059 s each on 32 vCPUs (AMD EPYC, Intel Xeon).", "RPBE single point on a slab in our DFT code, with a search for lower electronic states, 4 runs (108 to 114 atoms): 218 to 1,044 s each on 32 vCPUs (AMD EPYC, Intel Xeon).", "rev-vdW-DF2 single point on a slab in our DFT code, with a search for lower electronic states, 3 runs (111 to 114 atoms): 433 to 1,467 s each on 32 vCPUs (Intel Xeon)."]}